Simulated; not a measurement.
{"formula": "Zr2Fe3Si", "space_group": "P6_3/mmc", "property": "dilute substitutional solute", "of": {"solute": "Ga"}, "method": {"name": "r²SCAN supercell, relaxed in a fixed cell and corrected for its strain", "program": "dft", "known_error": "In pure non-magnetic metals, plain r²SCAN missed 22 measured heats of solution by 0.13 eV on average and up to 0.5, 32 changes of volume by 0.6 Å³ and up to 3.8, with transition metals' the worst, and 18 bindings with a vacancy by 0.07 eV and up to 0.2, and all three heats at saturation were 0.3 to 0.7 eV too high; no compound was checked; no magnet was checked in this functional."}, "notes": ["The remaining notes are on the crystal's structure and ground state.", "r²SCAN can give a metal moments that are too large, or that the real one lacks, and can choose the wrong order."], "structure": {"cell": {"a": 4.982, "c": 8.166}, "sites": [["Zr", "4f", "1/3", "2/3", 0.0631], ["Fe", "6h", 0.8307, 0.6614, 0.25], ["Si", "2a", 0, 0, 0]], "relaxed_in": "r²SCAN", "starting_structure": "a calculated one from the Materials Project"}, "values": {"replaces": "Si", "heat_of_solution_from_its_element_eV": -0.8, "chemical_potential_of_the_replaced_atom_for_that_heat_from_its_element_eV": -1.6, "heat_of_solution_at_saturation_eV": 0.13, "change_of_volume_Å3_per_solute_atom": 2.7}, "ground_state": {"method": "r²SCAN", "program": "dft", "energy_above_hull_meV_per_atom": 0, "magnetic_order": "ferrimagnetic"}, "notes_on_the_results": {"notes": ["One atom of Ga took the place of one of Si or Fe or Zr in a ferrimagnetic supercell of 48 atoms that repeats every 9.6 Å, and the atoms were relaxed in the fixed cell. Each of three unlike sites was calculated.", "Its heat of solution on Si is −0.80 eV, counted from α-Ga (space group Cmce), so dissolving it gives off heat. That is for the growth of the host that favours the solute most, with a chemical potential, counted from the element at 0 K, of −1.60 eV for Si, in equilibrium with solid ZrFe₂ from the Materials Project and solid Zr₃Si₂ from the Materials Project. The heat would be 0.01 eV on Fe and 0.30 eV on Zr, in the growth that favours each. So those differences needn't be site preferences. The Ga prefers the site of Si to that of Fe by 0.82 eV where the host is grown poorest in Si or Fe, and the site of Si to that of Fe by 0.77 eV where it is poorest in Zr. At saturation the heat on Si is 0.13 eV, with chemical potentials, counted from the elements at 0 K, of −0.90 eV for Ga and −1.57 eV for Si, in equilibrium with solid ZrFe₂ from the Materials Project, solid ZrFe₅ (structure by analogy) and solid ZrGa from the Materials Project. That heat depends on how stable solid ZrFe₅ really is, for which only a predicted structure was used. The higher the heat at saturation, the less dissolves.", "With the Ga on Si, relaxing moves the nearest atoms: 6 Fe by 0.03 Å outwards; 6 Zr by 0.01 Å outwards. The Ga stays on the site, and as nearest neighbours has 6 Fe at 2.54 Å and 6 Zr at 2.94 Å. By the cell's stress and the host's bulk modulus, each atom of Ga would swell the crystal by 2.7 Å³, or 18% of a mean atom's volume. The Ga has next to no moment. It changes the crystal's net moment by −0.41 μB.", "On Fe the Ga would change the volume by +5.4 Å³, and has 4 Fe at 2.47 to 2.59 Å, 2 Si at 2.61 Å and 6 Zr at 2.95 Å. On Zr it would change the volume by −5.4 Å³, and has 9 Fe at 2.86 to 2.97 Å, 4 Zr at 2.90 to 2.99 Å and 3 Si at 3.00 Å.", "No site between the atoms was calculated. Each cell was relaxed again after the Ga had been pushed 0.3 Å off its place, so that no symmetry could hold it. That gained no more than 0.02 eV. A lower form may still have been missed. Zero-point motion and the entropy of vibrations are left out."]}, "run_times": {"this_property": ["Choice of a supercell: 3 s on 16 vCPUs (AMD EPYC).", "r²SCAN single point (12 atoms, 864 k-points, spin-polarised): 66 s on 4 vCPUs (AMD EPYC 9R45).", "r²SCAN single point, 5 runs (spin-polarised): from 27 s (12 atoms, 864 k-points) to 5.7 min (48 atoms, 6×6×6 k-mesh) on 16 vCPUs (AMD EPYC), summing to 13 min.", "r²SCAN relaxation in a fixed cell, 9 runs (48 atoms, 3×3×3 k-mesh, spin-polarised): from 49 s (4 steps) to 2.3 min (5 steps) on 16 vCPUs (AMD EPYC), summing to 13 min.", "Together these used 7.1 vCPU-hours.", "Its runs, timed or not, include those on the perfect crystal, but not any shared ones behind its elements' energies and its competing phases."]}}